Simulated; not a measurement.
{"film": "amorphous InGaZnO₄ of low density (4.75 g/cm³)", "defect": "one H in an oxygen vacancy", "method": "Plane-wave PAW DFT in VASP 6.6.1, with the potentials In_d, Ga_d_GW, Zn, O and H, at 450 eV, in a periodic amorphous cell of about 72 metal atoms, made self-consistent at the one k-point (¼, ¼, ¼). Each run begins with a rough one in PBEsol, which in a charged cell gives a BRMIX warning, as it starts from neutral atoms. Every run is a single point at a structure that r²SCAN relaxed in our DFT code, in a cell that a learned potential had quenched. A defect's structure is a minimum from a search about one site. It needn't be the lowest there, nor its charge the stable one. The cell has one defect for about 100 O, and a uniform background cancels any charge. Its O are matched to the perfect film's by the least movement, which also names any vacant site, and a distance from the defect is from the nearest of that site and its H. r²SCAN and LAK are meta-GGAs, and HSE06 is a screened hybrid. A hyperfine coupling, as ESR or ENDOR sees it, is between the cell's one unpaired electron and a nucleus, with the atoms at rest, scalar relativity and no spin–orbit coupling. It has an isotropic (Fermi contact) part and a dipolar one, and its principal values include both. The core's polarisation is included for O, and left out for the metals. The nuclear g-factors are 5.586 for ¹H, −0.758 for ¹⁷O, 1.231 for ¹¹⁵In, 1.344 for ⁶⁹Ga and 0.350 for ⁶⁷Zn, from PySCF's table. An atom's spin is that within its own sphere, so the atoms' spins add up to less than one, and H's small sphere holds only about 37% of a neutral H atom's. The spread is the share of the atoms over which the spin lies, by the participation ratio of their spins' sizes. The pattern's standard deviation is that in field of all the ESR lines together, resolved splittings included, from the couplings of all the cell's In, Ga and H, taken as those isotopes, over all directions, at a g of 2 and in a much greater field. It isn't one line's width, and where one nucleus gives most of it, ESR may see separate lines. In, Ga and Zn count as bonded to O within 2.65, 2.35 and 2.5 Å, and to H within 2.45, 2.2 and 2.25, and H to O within 1.3.", "film's_making": "The film is modelled by 8 cubic, periodic and stoichiometric cells of 168 atoms, with no surface and no hydrogen of their own. A learned potential cooled each from a melt, at 10 K/ps from 1,900 to 700 K, in a swollen box that it then released, which left it less dense, with wider voids. r²SCAN relaxed the cells to zero pressure, though a cube keeps a shear stress of about 1 GPa, and aged them: it put a vacancy (neutral, and +2) or a proton at each O, or a hydride beside each metal atom, relaxed, undid that and relaxed again, and kept any form that was over 0.04 eV lower with no O–O or metal–metal bond. A wider search can still find lower ones. A sputtered or ALD film isn't made so, and its structure may differ.", "known_errors": "Such a form is almost never the stable one, and many sites have none. Of about 2,100, 99% lay over the mean of the two neighbouring charges in HSE06, and a neutral H atom by 1.7 to 3.2 eV. In eight small radicals in r²SCAN, each element's largest principal values were on average within 3% of those of PySCF with all electrons. In another, whose spin lies in a p orbital of O, r²SCAN's isotropic part there was 50% too large, and HSE06's 4%. At a Zn with spin in its d shell, the core's term that is left out can exceed the isotropic coupling. In six defects' cells in r²SCAN, four k-points moved the largest isotropic coupling by at most 3%, though in three the gap closed, so a larger cell, which wasn't tried, might not hold the electron so. LAK's and HSE06's values are at r²SCAN's structure, and would differ at their own. No second code has repeated a film.", "lab_check": "Against the largest principal values at ten nuclei, of interstitial Zn in ZnSe, H in CaF₂, muonium in MgO and the radicals ZnH, GaO and InO, HSE06's median miss was 5%, with eight within 30%, which passes our bars of 15% and three quarters. r²SCAN's was 5%, and LAK's 6%. But the only Ga and In among them, in GaO and InO, were 46 and 68% too small in HSE06, 30 and 44% in r²SCAN, and 10 and 12% in LAK. We found no measured coupling of a vacancy, or in a film.", "series": "Hyperfine couplings: single H atoms in oxygen vacancies in amorphous InGaZnO₄ of low density (4.75 g/cm³)", "cell": {"name": "cell 7, site 148", "atoms_with_no_defect": "In24 Ga24 Zn24 O96", "side_Å": 13.74, "film's_density_g/cm³": 4.75}, "charge": "0", "hydrogen_is": "H on metal", "metals_about_the_vacant_site_in_the_perfect_film": "InGaZn", "atoms_within_4_Å_of_the_defect_or_described_below,_by_their_numbers_in_this_cell,_xyz_in_Å": "the vacant site: -0.44 -0.15 0.04; H 167: 0.00 0.00 0.00; In 17: 0.87 0.44 -1.46; Zn 52: 1.11 -0.67 1.43; O 78: -0.31 -1.92 1.82; O 164: 2.15 1.87 -0.62; O 125: -2.77 -0.34 -1.73; Ga 24: -0.67 -3.11 0.47; O 102: 1.37 0.87 2.55; O 91: 0.48 -2.92 -0.92; O 151: 2.77 -1.41 0.90; O 117: 2.27 -0.99 -2.11; O 136: -0.47 -0.81 -3.20; O 162: -2.54 -2.91 0.18; Ga 44: -3.58 -1.57 -0.59; O 153: 0.56 1.61 -3.12; Zn 48: -1.79 -1.72 3.09; O 123: -4.12 -0.25 0.58; In 21: -3.76 1.38 -0.83; O 86: -1.33 0.04 3.68; In 23: 0.82 -2.41 -2.91; In 16: 2.77 -2.65 -0.70; Ga 46: -2.33 -1.01 -3.36; In 1: -5.04 -0.94 2.33; Zn 53: -5.42 2.14 -4.34; O 152: -5.06 1.65 -2.40", "about_this_form": ["A wider search in r²SCAN has since found a lower form at this site and charge."], "electrons": "one more than O²⁻, OH⁻, H⁻ and H₂ need", "spin's_spread": {"r²SCAN": 0.017, "LAK": 0.018, "HSE06": 0.015}, "atom_with_the_most_spin_in_its_sphere": {"r²SCAN": "In 21", "LAK": "In 21", "HSE06": "In 21"}, "nuclei,_which_are_any_H_and_the_atoms_with_the_most_spin_or_contact_density": [{"nucleus": "¹H of atom 167", "neighbours_(and_how_many_O_each_metal_has)": "In at 1.76 Å (4 O), Zn at 1.93 Å (3 O); nearest O at 2.67 and 2.92 Å", "spin_in_s,_p_and_d": {"r²SCAN": "0.001 0.000 0.000", "LAK": "0.001 0.000 0.000", "HSE06": "0.001 0.000 0.000"}, "isotropic_coupling_MHz": {"r²SCAN": 4.0, "LAK": 5.8, "HSE06": 3.0}, "principal_values_MHz": {"r²SCAN": [2.9, 3.0, 6.2], "LAK": [4.7, 4.7, 7.9], "HSE06": [1.8, 1.9, 5.2]}}, {"nucleus": "¹¹⁵In of atom 21", "neighbours": "O at 2.06, 2.18 and 2.18 Å; nearest metal Ga at 2.97 Å", "from_the_defect_Å": 3.76, "in_the_perfect_film": "O at 2.03, 2.12, 2.13, 2.14 and 2.20 Å; nearest metal Ga at 3.02 Å", "moved_from_there_Å": 1.75, "spin_in_s,_p_and_d": {"r²SCAN": "0.224 0.105 -0.003", "LAK": "0.227 0.099 -0.007", "HSE06": "0.256 0.101 0.003"}, "isotropic_coupling_MHz": {"r²SCAN": 7097, "LAK": 7171, "HSE06": 7314}, "principal_values_MHz": {"r²SCAN": [6992, 6995, 7303], "LAK": [7064, 7072, 7378], "HSE06": [7204, 7213, 7527]}}, {"nucleus": "¹⁷O of atom 152", "neighbours_(and_how_many_O_each_metal_has)": "Zn at 2.03 Å (4 O), In at 2.06 Å (3 O), In at 2.08 Å (5 O)", "from_the_defect_Å": 5.52, "in_the_perfect_film": "Zn at 1.99 Å (4 O), In at 2.03 Å (5 O), In at 2.08 Å (5 O)", "moved_from_there_Å": 0.25, "spin_in_s,_p_and_d": {"r²SCAN": "0.008 0.111 0.000", "LAK": "0.008 0.113 0.000", "HSE06": "0.008 0.109 0.000"}, "isotropic_coupling_MHz": {"r²SCAN": -65, "LAK": -69, "HSE06": -65}, "principal_values_MHz": {"r²SCAN": [-43, -43, -109], "LAK": [-49, -49, -109], "HSE06": [-43, -43, -108]}}, {"nucleus": "¹⁷O of atom 123", "neighbours_(and_how_many_O_each_metal_has)": "Ga at 1.85 Å (4 O), In at 2.10 Å (6 O), In at 2.18 Å (3 O)", "from_the_defect_Å": 3.72, "in_the_perfect_film": "Ga at 1.84 Å (4 O), In at 2.11 Å (6 O), In at 2.20 Å (5 O)", "moved_from_there_Å": 0.44, "spin_in_s,_p_and_d": {"r²SCAN": "0.008 0.052 0.000", "LAK": "0.008 0.057 0.000", "HSE06": "0.008 0.051 0.000"}, "isotropic_coupling_MHz": {"r²SCAN": -72.4, "LAK": -74.7, "HSE06": -72.9}, "principal_values_MHz": {"r²SCAN": [-61.6, -62.1, -93.3], "LAK": [-64.4, -64.6, -95.2], "HSE06": [-62.2, -62.7, -93.8]}}, {"nucleus": "⁶⁷Zn of atom 53", "neighbours": "O at 1.89, 1.90, 2.03 and 2.04 Å; nearest metal In at 2.87 Å", "from_the_defect_Å": 7.02, "in_the_perfect_film": "O at 1.91, 1.91, 1.99 and 2.07 Å; nearest metal In at 2.89 Å", "moved_from_there_Å": 0.12, "spin_in_s,_p_and_d": {"r²SCAN": "0.001 0.002 0.005", "LAK": "0.001 0.002 0.004", "HSE06": "0.001 0.002 0.003"}, "isotropic_coupling_MHz": {"r²SCAN": 3.9, "LAK": 3.1, "HSE06": 4.2}, "principal_values_MHz": {"r²SCAN": [2.4, 3.4, 5.9], "LAK": [1.7, 2.6, 5.0], "HSE06": [3.0, 3.6, 5.9]}}, {"nucleus": "¹¹⁵In of atom 1", "neighbours": "O at 2.10, 2.10, 2.22, 2.23, 2.23 and 2.24 Å; nearest metal Ga at 3.02 Å", "from_the_defect_Å": 5.2, "in_the_perfect_film": "O at 2.08, 2.11, 2.18, 2.22, 2.24 and 2.31 Å; nearest metal Zn at 2.96 Å", "moved_from_there_Å": 0.21, "spin_in_s,_p_and_d": {"r²SCAN": "0.002 0.002 0.001", "LAK": "0.002 0.002 0.001", "HSE06": "0.002 0.002 0.001"}, "isotropic_coupling_MHz": {"r²SCAN": 69.3, "LAK": 55.9, "HSE06": 65.7}, "principal_values_MHz": {"r²SCAN": [66.0, 66.6, 75.1], "LAK": [52.8, 53.4, 61.5], "HSE06": [62.3, 62.9, 71.8]}}, {"nucleus": "⁶⁹Ga of atom 44", "neighbours": "O at 1.85, 1.86, 1.86 and 1.86 Å; nearest metal In at 2.97 Å", "from_the_defect_Å": 3.5, "in_the_perfect_film": "O at 1.83, 1.84, 1.87 and 1.90 Å; nearest metal In at 3.02 Å", "moved_from_there_Å": 1.71, "spin_in_s,_p_and_d": {"r²SCAN": "0.003 -0.001 0.002", "LAK": "0.003 -0.001 0.002", "HSE06": "0.002 -0.001 0.002"}, "isotropic_coupling_MHz": {"r²SCAN": 55.8, "LAK": 51.9, "HSE06": 47.3}, "principal_values_MHz": {"r²SCAN": [54.7, 55.9, 56.8], "LAK": [50.4, 51.6, 53.5], "HSE06": [46.3, 47.6, 48.1]}}, {"nucleus": "⁶⁹Ga of atom 46", "neighbours": "O at 1.82, 1.82, 1.88 and 1.89 Å; nearest metal Ga at 2.93 Å", "from_the_defect_Å": 3.99, "in_the_perfect_film": "O at 1.81, 1.82, 1.88 and 1.90 Å; nearest metal Ga at 2.98 Å", "moved_from_there_Å": 0.17, "spin_in_s,_p_and_d": {"r²SCAN": "0.001 0.001 0.001", "LAK": "0.001 0.001 0.001", "HSE06": "0.001 0.001 0.001"}, "isotropic_coupling_MHz": {"r²SCAN": 27.8, "LAK": 24.6, "HSE06": 25.5}, "principal_values_MHz": {"r²SCAN": [26.3, 26.7, 30.3], "LAK": [23.1, 23.4, 27.2], "HSE06": [24.0, 24.3, 28.1]}}], "ESR_pattern's_standard_deviation_mT": {"whole": {"r²SCAN": 728.4, "LAK": 736.0, "HSE06": 750.7}, "without_the_nucleus_that_adds_most": {"r²SCAN": 7.8, "LAK": 6.5, "HSE06": 7.2}}, "run_times": ["r²SCAN single point with spin, and hyperfine couplings, in VASP (168 atoms): 2,942 s on 16 vCPUs (AMD EPYC).", "LAK single point with spin, and hyperfine couplings, in VASP (168 atoms): 2,855 s on 16 vCPUs (AMD EPYC).", "HSE06 single point with spin, and hyperfine couplings, in VASP (168 atoms): 4,536 s on 32 vCPUs (Intel Xeon)."]}